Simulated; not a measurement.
{"formula": "Cs4MnAs2S8", "space_group": "P-1", "property": "Bader charges", "method": {"name": "r²SCAN+rVV10, with Bader's analysis of the density", "program": "our DFT code", "known_error": "In our tests on over 100 crystals, our DFT code's and VASP's mean charges of an element differed by 0.01 e in the median, and by about 0.3 e at most, in perchlorates, where our DFT code's match a calculation with all the electrons."}, "notes": ["Sites are numbered by element in the order of the structure's list, and are given only where an element's atoms differ by 0.05 e or more.", "A Bader charge is not an oxidation state: in a salt it's usually smaller, and in an alloy it also counts how the atoms share the space.", "Our own script averages the atoms' charges, and gives any maximum of the density on a bond between two like atoms of a non-metal or metalloid to those atoms.", "The remaining notes are on the crystal's structure and ground state.", "Without a U, the gap in r²SCAN+rVV10 of a compound with moments on an open d shell can be several times too narrow.", "r²SCAN+rVV10 can choose the wrong magnetic order, or give one to a crystal that really has none."], "structure": {"cell": {"a": 9.325, "b": 9.421, "c": 11.258, "alpha": 105.17, "beta": 103.27, "gamma": 92.14}, "sites": [["Cs", "2i", 0.0751, 0.4784, 0.2505], ["Cs", "2i", 0.2432, 0.0258, 0.0488], ["Cs", "2i", 0.3826, 0.3158, 0.8775], ["Cs", "2i", 0.401, 0.2596, 0.4886], ["Mn", "2i", 0.1493, 0.8637, 0.5718], ["As", "2i", 0.0461, 0.8886, 0.2741], ["As", "2i", 0.3607, 0.6929, 0.756], ["S", "2i", 0.0074, 0.2561, 0.9143], ["S", "2i", 0.0198, 0.1163, 0.273], ["S", "2i", 0.0961, 0.1649, 0.6098], ["S", "2i", 0.1963, 0.5947, 0.577], ["S", "2i", 0.2655, 0.8683, 0.3837], ["S", "2i", 0.2775, 0.6729, 0.9135], ["S", "2i", 0.3931, 0.9236, 0.7494], ["S", "2i", 0.4345, 0.4097, 0.2363]], "relaxed_in": "r²SCAN+rVV10", "starting_structure": "a measured one from the Crystallography Open Database"}, "values": {"mean_charges_e": {"Cs": 0.82, "Mn": 1.29, "As": 1.2, "S": -0.87}, "charges_of_unlike_sites_e": {"S1": -0.83, "S2": -0.86, "S3": -0.89, "S4": -0.87, "S5": -0.88, "S6": -0.83, "S7": -0.91, "S8": -0.91}, "mean_basin_volumes_Å3": {"Cs": 37.7, "Mn": 12.3, "As": 13.9, "S": 33.4}}, "ground_state": {"method": "r²SCAN+rVV10", "program": "our DFT code", "energy_above_hull_meV_per_atom": 5, "magnetic_order": "antiferromagnetic"}, "run_times": {"this_property": ["Our DFT code, r²SCAN+rVV10 single point with Bader charges (60 atoms, 24 k-points, spin-polarised): 6.7 min on 16 vCPUs (AMD EPYC)."]}}